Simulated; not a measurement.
{"formula": "BiCu2Cl6", "space_group": "C2", "property": "relaxed structure and formation energy", "method": {"name": "r²SCAN+U+rVV10 (U = 3 eV on Cu)", "program": "dft", "known_error": "On oxides, oxysalts and halides of mono- and divalent Cu in our tests, each left out of the fit of its elements' energies, it missed measured formation enthalpies by 0.02 eV per atom on average. Its competing phases and elements may have used any of our builds. Put on one zero, their energies agreed within 0.13 meV per atom in nine of ten, but about one magnetic run in fifty ended in another state."}, "notes": ["The values with spin–orbit coupling rest on a further run, with no atom moved and the spins started along c. All the others leave it out. In our tests on four compounds of Pb, formation energies lay 0.12 eV per atom below measured enthalpies on average without the coupling, and 0.03 below with it.", "The hull is built from a list of measured and predicted phases of these elements, in the same method. Most of those were relaxed by a learned potential and then loosely by DFT, which in a few left the potential's cell as it was.", "The energies of the metals with a U, and of O₂, F₂ and Cl₂, each have a shift that is fitted to measured formation enthalpies.", "A label such as Bi1 counts that element's sites, in the structure's order.", "The formation energy is relative to rhombohedral Bi, Cu's fitted energy and Cl₂'s fitted energy.", "Our list of phases has no other structure of this formula, so none was compared.", "In our tests on five chlorides and bromides, the gap in r²SCAN with a U was up to 1.5 eV too narrow.", "r²SCAN+U+rVV10 can choose the wrong magnetic order, or give one to a crystal that really has none.", "Where Cu is beyond divalent, the gap and the moments can be false: r²SCAN with a U gave both to LaCuO₃, whose films are paramagnetic metals (Wang et al., arXiv:2504.07369, 2025).", "With a U, an order of the d orbitals can distort a crystal far more than it really does."], "caution": "Some of these results are doubtful; see the notes after them.", "structure": {"cell": {"a": 12.335, "b": 11.516, "c": 6.357, "beta": 101.41}, "sites": [["Bi", "2a", 0, 0, 0], ["Bi", "2b", 0, 0.2285, 0.5], ["Cu", "4c", 0.14, 0.6749, 0.9901], ["Cu", "4c", 0.1477, 0.5531, 0.5636], ["Cl", "4c", 0.1188, 0.698, 0.3327], ["Cl", "4c", 0.127, 0.186, 0.8962], ["Cl", "4c", 0.1299, 0.8508, 0.8452], ["Cl", "4c", 0.1313, 0.042, 0.3908], ["Cl", "4c", 0.1316, 0.3818, 0.3755], ["Cl", "4c", 0.1345, 0.4967, 0.8836]], "relaxed_in": "r²SCAN+U+rVV10 (U = 3 eV on Cu)", "before_relaxation": {"source": "a calculated one from the Alexandria database", "space_group": "C2/c", "cell": {"a": 13.661, "b": 11.775, "c": 6.672, "beta": 99.13}, "sites": [["Bi", "4e", 0, 0.1021, 0.25], ["Cu", "8f", 0.1312, 0.4259, 0.2801], ["Cl", "8f", 0.1142, 0.0705, 0.622], ["Cl", "8f", 0.1263, 0.2579, 0.128], ["Cl", "8f", 0.1301, 0.4153, 0.6105]]}}, "values": {"formation_energy_eV_per_atom": -0.864, "energy_above_hull_meV_per_atom": 56, "band_gap_eV": 0.58, "gap_is_direct": false, "least_direct_gap_eV": 0.59, "density_g_per_cm3": 4.12, "volume_Å3_per_atom": 24.59, "magnetic_order": "ferromagnetic", "kind_of_order_is_decided_in_this_method": false, "net_moment_μB_per_formula_unit": 1.0, "formation_energy_with_spin_orbit_eV_per_atom": -0.816, "band_gap_with_spin_orbit_eV": 0.58, "dimensions_of_bonding": 3, "is_polar": true, "nearest_neighbours_Å": {"Cu–Cl": 2.16, "Bi–Cl": 2.62}, "neighbours": {"Bi1 and Bi2": "6 Cl at 2.62 to 2.86 Å [BiCl₆ octahedron, angles 80 to 100°]", "Cu1": "4 Cl (3 at 2.16 to 2.26 and 1 at 2.82 Å) [CuCl₄, with angles of 92 to 138°]", "Cu2": "4 Cl (3 at 2.17 to 2.29 and 1 at 2.69 Å) [CuCl₄, with angles of 90 to 145°]", "Cl1": "2 Cu at 2.20 and 2.26 Å (121° apart)", "Cl2 and Cl4": "2 Bi at 2.73 to 2.86 Å and 1 Cu at 2.69 to 2.82 Å", "Cl3 and Cl5": "1 Cu at 2.22 to 2.29 Å and 1 Bi at 2.62 to 2.67 Å (Cu–Cl–Bi 115°)", "Cl6": "2 Cu at 2.16 and 2.17 Å (90° apart)"}, "shortest_distances_of_other_pairs_Å": {"Cu–Cu": 3.07}, "lowest_mixture_of_other_formulas": [{"formula": "BiCl3", "space_group": "Cmc2_1", "share_of_atoms": 0.444, "formation_energy_eV_per_atom": -1.146, "structure_is_from": "our own calculations"}, {"formula": "CuCl2", "space_group": "C2/m", "share_of_atoms": 0.333, "formation_energy_eV_per_atom": -0.754, "structure_is_from": "the Materials Project"}, {"formula": "CuCl", "space_group": "F-43m", "share_of_atoms": 0.222, "formation_energy_eV_per_atom": -0.718, "structure_is_from": "the Materials Project"}], "energy_above_that_mixture_meV_per_atom": 56}, "notes_on_the_results": {"notes": ["DFT reaches this structure both by itself and after a learned potential has taken the relaxation's first steps. No distortion of lower symmetry was looked for, except any that an order of spins or orbitals brings, so the crystal may be unstable against one.", "The crystal's relaxation began in space group C2/c with 18 atoms in the primitive cell, and didn't keep that symmetry.", "Through its 6 Cl, each Bi shares edges with 2 Bi, and corners with 6 Cu. Through its 4 Cl, each Cu shares corners with 3 Bi and 2 Cu (Cu–Cl–Cu 90 to 121°).", "The magnetic order is undecided, since the lowest states are too close to rank with confidence.", "The gap depends on the order: in r²SCAN+U+rVV10 and on the same k-points, another state, with opposed spins and no net moment, has a gap that is 0.09 eV wider.", "Occupations of the d shells' natural orbitals, out of 1 for each spin, with U = 3 eV on Cu: Cu2, majority 1.00 × 2, 0.99 × 2, 0.98 and minority 1.00 × 2, 0.99 × 2, 0.69; Cu1, majority 1.00 × 2, 0.99 × 3 and minority 1.00 × 2, 0.99 × 2, 0.70.", "The electrons with a U may settle in several states, and this is the lowest that a search found in this cell. The orbitals with a U have less symmetry than the starting structure, and the atoms were free to follow.", "The band gap is indirect, from the zone-boundary point k = (1, 0, −0.5) to the zone-boundary point k = (0, 0, 0.5). Both edges of the gap belong to the minority spin. The least direct gap within one spin lies at the zone-boundary point k = (0, 0, 0.5). Here k is in the reciprocal axes of the conventional cell.", "Spin–orbit coupling changes the gap by at most a third, and on average narrows the direct gaps by under a third of the least one, so the bands are taken not to be inverted by it."]}, "run_times": {"relaxation_and_ground_state": ["The learned potential PET-MAD, first guess at the structure, which DFT may not use (18 atoms): 14 s on 4 vCPUs (Intel Xeon).", "r²SCAN+U+rVV10 single point, 63 runs: from 6 s (18 atoms, 48 k-points, light settings) to 6.8 min (36 atoms, 120 k-points, spin-polarised) on 16 vCPUs, summing to 47 min.", "r²SCAN+U+rVV10 single point (18 atoms, 30 k-points, light settings): 13 s on 4 vCPUs (Intel Xeon).", "r²SCAN+U+rVV10 search for the lowest filling of the orbitals, 4 runs (spin-polarised, light settings): from 50 s (18 atoms, 9 k-points) to 2.4 min (36 atoms, 4 k-points) on 4 vCPUs (Intel Xeon), summing to 5.0 min.", "r²SCAN+U+rVV10 relaxation, 5 runs (spin-polarised): from 19 s (18 atoms, 40 k-points, 2 steps) to 2.0 min (36 atoms, 24 k-points, 10 steps) on 16 vCPUs, summing to 5.3 min.", "r²SCAN+U+rVV10 single point, 3 runs (spin-polarised, light settings): from 57 s (18 atoms, 30 k-points) to 2.4 min (36 atoms, 24 k-points) on 16 vCPUs (Intel Xeon), summing to 5.5 min.", "r²SCAN+U+rVV10 single point with band energies, 3 runs (18 atoms, spin-polarised): from 36 s (30 k-points, bands at 15 k-points) to 2.2 min (90 k-points, bands at 124 k-points) on 16 vCPUs (Intel Xeon), summing to 3.9 min.", "r²SCAN+U+rVV10+SOC single point with band energies, 2 runs (18 atoms, 30 k-points): 95 s (bands at 15 k-points) and 98 s (with a search for the band edges over many further k-points) on 16 vCPUs (Intel Xeon).", "Together these used 18 vCPU-hours."]}}